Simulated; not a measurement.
{"formula": "LaOs4Sb12", "space_group": "Im-3", "property": "relaxed structure and formation energy", "method": {"name": "r²SCAN", "program": "dft", "known_error": "On compounds other than oxides and halides in our tests, it missed measured formation enthalpies by 0.06 eV per atom and volumes by 1.6% on average. Its competing phases and elements may have used any of our builds. Put on one zero, their energies agreed within 0.13 meV per atom in nine of ten, but about one magnetic run in fifty ended in another state."}, "notes": ["A learned potential took the relaxation's first steps, and DFT finished it. No distortion of lower symmetry was looked for, except any that an order of spins or orbitals brings, so the crystal may be unstable against one.", "The values with spin–orbit coupling rest on a further run, with no atom moved. All the others leave it out.", "The hull is built from a list of measured and predicted phases of these elements, in the same method. Most of those were relaxed by a learned potential and then loosely by DFT, which in a few left the potential's cell as it was.", "In our tests the cohesive energies of 22 transition metals missed by 0.4 eV per atom on average, and a compound carries its elements' errors in proportion.", "The states at the Fermi level are averaged over about 0.1 eV.", "The formation energy is relative to double hcp La, hcp Os and rhombohedral Sb.", "Our list of phases has no other structure of this formula, so none was compared."], "structure": {"cell": {"a": 9.367}, "sites": [["La", "2a", 0, 0, 0], ["Os", "8c", 0.25, 0.25, 0.25], ["Sb", "24g", 0, 0.1571, 0.3404]], "relaxed_in": "r²SCAN", "before_relaxation": {"source": "a calculated one from the Materials Project", "space_group": "Im-3", "cell": {"a": 9.366}, "sites": [["La", "2a", 0, 0, 0], ["Os", "8c", 0.25, 0.25, 0.25], ["Sb", "24g", 0, 0.1574, 0.3404]]}}, "values": {"formation_energy_eV_per_atom": -0.26, "energy_above_hull_meV_per_atom": 0, "cohesive_energy_eV_per_atom": 4.2, "band_gap_eV": 0.0, "states_at_fermi_level_per_eV_per_atom": 0.58, "unenhanced_sommerfeld_coefficient_mJ_per_K2_per_mol_of_atoms": 1.36, "density_g_per_cm3": 9.54, "volume_Å3_per_atom": 24.17, "magnetic_order": "none", "formation_energy_with_spin_orbit_eV_per_atom": -0.253, "band_gap_with_spin_orbit_eV": 0.0, "states_at_fermi_level_with_spin_orbit_per_eV_per_atom": 0.59, "dimensions_of_bonding": 3, "is_polar": false, "nearest_neighbours_Å": {"Os–Sb": 2.64, "La–Sb": 3.51}, "neighbours": {"La": "12 Sb at 3.51 Å [distorted icosahedron]", "Os": "6 Sb at 2.64 Å [octahedron, angles 84 to 96°]", "Sb": "2 Os at 2.64 Å (125° apart), 2 Sb at 2.94 and 2.99 Å and 1 La at 3.51 Å"}, "lowest_mixture_of_other_formulas": [{"formula": "OsSb2", "space_group": "Pnnm", "share_of_atoms": 0.706, "formation_energy_eV_per_atom": -0.061, "structure_is_from": "the Materials Project"}, {"formula": "La2Sb5", "space_group": "P2_1/m", "share_of_atoms": 0.206, "formation_energy_eV_per_atom": -0.896, "structure_is_by_analogy": true}, {"formula": "Sb", "share_of_atoms": 0.088}], "energy_above_that_mixture_meV_per_atom": -32}, "measured": ["The measured Debye temperature is 270 K, from the heat capacity's T³ term, on a single crystal (Matsuhira et al., Journal of the Physical Society of Japan, 2009).", "The measured superconducting critical temperature is 0.74 K (quoted by Namiki et al., arXiv:0710.0439, 2007).", "The measured Sommerfeld coefficient is 54 mJ/K² per mole of formula units, below 4 K, by thermal-relaxation calorimetry, on a single crystal (Matsuhira et al., Journal of the Physical Society of Japan, 2009).", "Another published value of the Sommerfeld coefficient is about 36 mJ/K² per mole of formula units, from the heat capacity (Ho et al., arXiv:cond-mat/0412713, 2004).", "The measured asymmetry of the field gradient of its Sb atoms is 0.45, at 4.2 K, by nuclear quadrupole resonance, on a powder (Yogi et al., arXiv:cond-mat/0610215, 2006).", "Measured: Sommerfeld coefficient 3.18 mJ/(K² mol of atoms) (below 4 K, by thermal-relaxation calorimetry, on a single crystal).", "Measured: Sommerfeld coefficient 2.12 mJ/(K² mol of atoms) (roughly, from the heat capacity).", "Measured: band gap 0 eV (filled skutterudite, a metal, no gap)."], "notes_on_the_results": {"notes": ["The relaxed crystal is itself among the listed phases, one from the Materials Project, and the Materials Project or the COD lists a sample in its space group.", "No moments survive from a start with parallel spins.", "Its Fermi level lies about 0.5 eV below a gap of about 0.7 eV, with 1 hole between them for every 17 atoms."]}, "run_times": {"relaxation_and_ground_state": ["r²SCAN single point, 3 runs (17 atoms): from 11 s (3×3×3 k-mesh, spin-polarised) to 18 s (6×6×6 k-mesh) on 4 vCPUs (AMD EPYC), summing to 44 s.", "r²SCAN single point (17 atoms, 5×5×5 k-mesh, spin-polarised, light settings): 18 s on 16 vCPUs (Intel Xeon).", "r²SCAN relaxation (17 atoms, 5×5×5 k-mesh, 5 steps): 26 s on 16 vCPUs (Intel Xeon).", "r²SCAN single point with band energies (17 atoms, 5×5×5 k-mesh, bands at 35 k-points): 9 s on 16 vCPUs (AMD EPYC).", "r²SCAN single point with density of states (17 atoms, 4×4×4 k-mesh, 8×8×8 k-mesh for the density of states): 41 s on 16 vCPUs (Intel Xeon).", "r²SCAN+SOC single point with density of states (17 atoms, 4×4×4 k-mesh, 8×8×8 k-mesh for the density of states): 1.7 min on 16 vCPUs (Intel Xeon).", "Together these used 55 vCPU-minutes."]}}